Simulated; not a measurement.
{"material": "amorphous Si₈₂Al₁₈ oxynitride with 67% N", "family": "silicate glasses and oxynitrides", "design": {"base": "Si", "second": "Al", "second_percent": 18, "third": null, "third_percent": 0, "fourth": null, "fourth_percent": 0, "nitrogen": 67}, "nominal_atomic_percent": {"Al": 7.41, "N": 39.44, "O": 19.42, "Si": 33.73}, "method": "One cell of this glass, which learned potentials quenched from the melt and DFT then relaxed. One cell's values scatter about the glass's. Springs kept the hot anions from pairing. So fast a quench leaves more disorder than a real glass has, and the composition may really crystallise or unmix. VASP then calculated the cells in r²SCAN+rVV10 at one k-point, without spin. A learned potential proposes how the ions follow a strain or a field, and directions in which it slides are pinned. That can leave one cell's modulus a fifth too high. The moduli are Voigt's averages, an upper bound. Neighbours are counted within 1.32 times the cation's usual distance to its three nearest anions, and their means are over the cations. The mean bond length averages each kind of bond's median. The formation energy is from the elements' crystals and molecules, with no correction. The electrons' responses are plain r²SCAN's. The spectrum is of independent electrons on a finer mesh, with the empty bands raised by HSE06's shift. Tauc's line is fitted where α is 30,000 to 200,000 per cm, and no gap is given where it ends well below the cells' lowest transitions. The index is at 633 nm, from ε∞ in a finite field, with that spectrum's dispersion.", "check_against_measurements": {"summary": "Against measurements on dense films and bulk glasses of oxides and oxynitrides, this method's mean error, and its root-mean-square error in a change, were: density 1% low and 5% (45 cases); Young's modulus 18% low and 21% (29 cases); index 1% high and 3% (34 cases); dielectric constant κ 3% low and 37% (76 cases); Tauc gap 13% low and 23% (31 cases, and 1 with no value). Over amorphous materials of all sorts, they were 1% high and 2% for 50 bond lengths, and 1% high and 13% for 53 coordination numbers. No formation energy or thermal conductivity was compared.", "properties": {"density": {"bar": "met", "least_change_taken_as_resolved": "12%"}, "Young's modulus": {"bar": "missed, with an error in a change of 21% (23% among films), against a bar of 11% and 64% for predicting no change", "least_change_taken_as_resolved": "26%"}, "refractive index": {"bar": "missed, with an error in a change of 4.1% among films, against a bar of 3.5% and 19% for predicting no change", "least_change_taken_as_resolved": "7%"}, "dielectric constant κ": {"bar": "missed, with an error in a change of 37% (45% among films), against a bar of 15% and 90% for predicting no change", "least_change_taken_as_resolved": "45%"}, "Tauc gap": {"bar": "missed, with an error in a change of 23%, against a bar of 9% and 39% for predicting no change", "least_change_taken_as_resolved": "26%"}, "mean bond length": {"bar": "missed, with an error in a change of 2.7% among films, against a bar of 2% and 22% for predicting no change", "least_change_taken_as_resolved": "4%"}, "mean coordination number": {"bar": "missed, with an error in a change of 13% (15% among films), against a bar of 10% and 69% for predicting no change", "least_change_taken_as_resolved": "17%"}}}, "atoms_in_the_cell": {"Al": 7, "N": 39, "O": 20, "Si": 34}, "density_g_per_cm3": 2.862, "youngs_modulus_gpa": 193.743, "mean_coordination": 4.049, "mean_bond_length_angstrom": 1.731, "formation_energy_ev_per_atom": -1.648, "bulk_modulus_gpa": 140.087, "shear_modulus_gpa": 76.307, "failures": [], "structure_from_the_learned_potential": {"cubic_cell_side_angstrom": 10.526, "positions_angstrom": {"Al": [[8.791, 9.768, 3.653], [3.41, 7.194, 1.378], [3.583, 10.065, 1.825], [3.546, 5.528, 8.247], [6.584, 1.432, 8.319], [3.929, 9.439, 4.7], [6.098, 8.379, 0.167]], "N": [[1.789, 5.769, 8.857], [8.17, 2.677, 1.25], [2.696, 8.029, 10.377], [5.883, 4.505, 1.507], [4.26, 2.337, 5.323], [2.375, 0.916, 6.674], [1.3, 4.582, 2.715], [4.333, 0.31, 3.43], [6.604, 6.31, 3.441], [0.01, 10.073, 3.26], [0.179, 10.407, 7.156], [10.448, 9.306, 10.446], [4.947, 9.271, 9.412], [8.729, 6.707, 5.231], [0.754, 7.791, 6.635], [3.567, 0.701, 0.436], [9.954, 2.311, 3.386], [10.158, 5.416, 7.148], [2.146, 9.337, 4.954], [7.605, 0.591, 3.212], [8.883, 8.579, 7.95], [7.68, 3.179, 8.759], [9.325, 1.497, 9.693], [1.404, 1.142, 9.277], [5.159, 4.942, 9.222], [5.521, 9.693, 1.393], [7.43, 5.942, 7.714], [0.78, 6.694, 1.076], [7.683, 7.838, 9.97], [2.154, 8.893, 2.095], [1.838, 1.866, 3.633], [7.041, 3.266, 3.408], [0.472, 7.392, 3.84], [10.052, 4.34, 10.355], [4.869, 7.907, 5.208], [10.414, 2.54, 7.374], [8.058, 0.783, 7.299], [0.867, 1.112, 1.151], [4.879, 4.945, 4.45]], "O": [[2.46, 9.2, 7.973], [5.657, 1.735, 1.73], [2.442, 3.215, 0.438], [3.959, 7.149, 3.013], [3.735, 3.195, 2.729], [5.965, 3.909, 6.805], [4.106, 7.387, 7.862], [3.449, 5.351, 1.049], [6.356, 0.929, 9.942], [4.939, 1.601, 7.834], [10.248, 6.944, 9.269], [0.806, 3.94, 5.232], [5.126, 6.963, 0.591], [3.507, 4.683, 6.755], [9.185, 9.222, 5.403], [8.659, 4.013, 5.928], [9.239, 5.74, 2.781], [6.47, 8.47, 7.342], [8.266, 8.273, 2.989], [4.57, 10.04, 6.324]], "Si": [[9.095, 9.956, 6.962], [0.658, 6.559, 7.807], [8.196, 6.78, 3.561], [8.581, 5.575, 6.477], [0.313, 6.088, 2.634], [0.539, 1.06, 2.814], [10.262, 3.892, 6.427], [1.572, 9.511, 6.613], [4.627, 3.973, 5.836], [0.81, 3.275, 3.776], [6.165, 4.678, 3.309], [3.995, 1.166, 6.628], [6.599, 3.024, 1.655], [5.026, 6.652, 4.124], [2.208, 1.631, 0.15], [9.312, 8.334, 9.587], [7.492, 7.603, 8.23], [8.948, 2.02, 8.095], [1.241, 8.928, 3.579], [2.69, 4.053, 1.803], [6.554, 4.495, 8.211], [8.33, 2.228, 2.972], [5.053, 0.138, 10.389], [10.143, 7.654, 5.35], [3.544, 1.941, 3.807], [1.239, 8.36, 0.662], [0.503, 5.627, 10.147], [3.479, 8.557, 9.018], [0.089, 0.549, 10.253], [8.973, 3.096, 10.348], [6.008, 0.381, 2.572], [5.056, 5.337, 0.335], [5.001, 8.398, 6.779], [1.069, 1.283, 7.618]]}}, "structure_relaxed_by_dft": {"cubic_cell_side_angstrom": 10.525, "positions_angstrom": {"Al": [[8.791, 9.768, 3.664], [3.422, 7.201, 1.38], [3.584, 10.062, 1.825], [3.541, 5.52, 8.25], [6.586, 1.444, 8.317], [3.927, 9.431, 4.699], [6.106, 8.37, 0.176]], "N": [[1.787, 5.768, 8.857], [8.175, 2.682, 1.262], [2.702, 8.03, 10.375], [5.879, 4.504, 1.51], [4.274, 2.337, 5.318], [2.388, 0.921, 6.681], [1.296, 4.582, 2.708], [4.329, 0.306, 3.434], [6.593, 6.311, 3.436], [0.01, 10.07, 3.263], [0.184, 10.416, 7.14], [10.449, 9.307, 10.444], [4.962, 9.267, 9.403], [8.71, 6.706, 5.228], [0.744, 7.792, 6.638], [3.57, 0.693, 0.431], [9.957, 2.306, 3.392], [10.152, 5.418, 7.132], [2.147, 9.334, 4.957], [7.607, 0.589, 3.216], [8.89, 8.592, 7.953], [7.683, 3.179, 8.771], [9.327, 1.497, 9.695], [1.404, 1.149, 9.272], [5.151, 4.929, 9.228], [5.529, 9.696, 1.391], [7.424, 5.944, 7.717], [0.772, 6.694, 1.071], [7.683, 7.834, 9.971], [2.158, 8.888, 2.101], [1.838, 1.866, 3.637], [7.036, 3.271, 3.408], [0.466, 7.386, 3.836], [10.054, 4.335, 10.347], [4.871, 7.913, 5.218], [10.415, 2.543, 7.369], [8.052, 0.793, 7.295], [0.878, 1.106, 1.152], [4.87, 4.952, 4.464]], "O": [[2.485, 9.183, 7.951], [5.652, 1.736, 1.739], [2.465, 3.209, 0.433], [3.961, 7.164, 3.015], [3.734, 3.207, 2.739], [5.968, 3.915, 6.805], [4.127, 7.37, 7.87], [3.441, 5.358, 1.051], [6.357, 0.948, 9.942], [4.938, 1.612, 7.841], [10.242, 6.934, 9.264], [0.795, 3.949, 5.222], [5.127, 6.96, 0.588], [3.495, 4.658, 6.768], [9.174, 9.223, 5.405], [8.647, 4.009, 5.926], [9.231, 5.739, 2.778], [6.483, 8.472, 7.323], [8.269, 8.278, 2.989], [4.572, 10.05, 6.323]], "Si": [[9.096, 9.965, 6.961], [0.662, 6.549, 7.797], [8.184, 6.781, 3.554], [8.567, 5.576, 6.473], [0.307, 6.089, 2.63], [0.541, 1.054, 2.816], [10.253, 3.891, 6.42], [1.569, 9.496, 6.611], [4.623, 3.971, 5.839], [0.81, 3.276, 3.771], [6.152, 4.676, 3.316], [4.006, 1.174, 6.626], [6.598, 3.024, 1.657], [5.019, 6.659, 4.133], [2.214, 1.625, 0.145], [9.313, 8.328, 9.59], [7.495, 7.611, 8.226], [8.951, 2.023, 8.094], [1.239, 8.922, 3.581], [2.686, 4.054, 1.801], [6.552, 4.495, 8.218], [8.327, 2.229, 2.986], [5.059, 0.139, 10.381], [10.134, 7.639, 5.352], [3.547, 1.943, 3.807], [1.246, 8.36, 0.663], [0.503, 5.63, 10.148], [3.491, 8.551, 9.019], [0.093, 0.552, 10.251], [8.973, 3.093, 10.357], [6.01, 0.38, 2.575], [5.049, 5.332, 0.341], [5.001, 8.412, 6.787], [1.076, 1.289, 7.608]]}}, "run_times": ["melt and quench on the learned potential PET-MAD-S 1.6, 6 runs (97 to 102 atoms): 3,140 to 3,469 s each on 4 vCPUs (Intel Xeon).", "r²SCAN+rVV10 relaxation in VASP, 6 runs (97 to 102 atoms): 178 to 287 s each on 16 vCPUs (AMD EPYC, Intel Xeon).", "r²SCAN response to a field in VASP, 4 runs (97 to 102 atoms): 365 to 774 s each on 16 vCPUs (AMD EPYC, Intel Xeon).", "r²SCAN+rVV10 force constants in VASP, 4 runs (97 to 102 atoms): 355 to 738 s each on 16 vCPUs (AMD EPYC, Intel Xeon).", "r²SCAN+rVV10 elastic constants in VASP, 6 runs (97 to 102 atoms): 526 to 906 s each on 16 vCPUs (AMD EPYC, Intel Xeon).", "HSE06 levels in VASP, 4 runs (97 to 102 atoms): 110 to 133 s each on 16 vCPUs (AMD EPYC).", "r²SCAN optical spectrum in VASP, 4 runs (97 to 102 atoms): 309 to 697 s each on 16 vCPUs (AMD EPYC, Intel Xeon)."]}